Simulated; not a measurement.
{"formula": "La3Cu3Bi4", "space_group": "I-43d", "property": "vacancy", "of": {"defect": "Bi vacancy", "ends_as": "Cu on Bi's site beside a vacancy of Cu", "charge": 0}, "method": {"name": "r²SCAN+rVV10 supercell, relaxed in a fixed cell", "program": "dft", "known_error": "In 25 pure metals the vacancy's energy was 0.3 eV from the measured one on average and up to 1.1 eV off, and five vacancies other than O's in compounds with a gap were 0.2 to 1.1 eV too low; no alloy or metallic compound was checked, and of magnetic compounds only two oxides, whose O vacancies were 0.3 and 0.9 eV too high."}, "notes": ["It is in a supercell of 60 atoms that repeats every 10.0 Å.", "In the compound the chemical potential of Bi is at most its element's, and wherever it is lower, the vacancy costs less by as much.", "Only the neutral defect was calculated, though in a crystal with a gap a charged one may cost less.", "The values leave out spin–orbit coupling.", "The remaining notes are on the crystal's structure and ground state.", "The ground state's band edges weren't searched for again with spin–orbit coupling, so its gap with that may be too wide. The ground state's two gaps alone don't show whether spin–orbit coupling has inverted the bands.", "With spin–orbit coupling a gap in r²SCAN+rVV10 is usually too narrow, unless the bands are inverted, so it needn't be nearer the real one than the gap without."], "caution": "The crystal's structure or ground state is in some doubt; see the notes after the results.", "values": {"formation_energy_with_its_atom_put_in_its_element_eV": 2.4, "the_same_with_no_atom_moved_eV": 3.45, "element_as": "rhombohedral Bi (space group R-3m)", "change_of_net_moment_muB": null}, "structure": {"cell": {"a": 10.024}, "sites": [["La", "12a", 0.375, 0, 0.25], ["Cu", "12b", 0.875, 0, 0.25], ["Bi", "16c", 0.0805, 0.0805, 0.0805]], "relaxed_in": "r²SCAN+rVV10", "starting_structure": "a calculated one from the Materials Project"}, "ground_state": {"method": "r²SCAN+rVV10", "program": "dft", "energy_above_hull_meV_per_atom": 8, "magnetic_order": "none"}, "notes_on_the_results": {"notes": ["Relaxing moves the nearest atoms: 3 Cu by 0.06 to 2.30 Å inwards. That counts only the distance from the site, and the whole move is up to 3.15 Å. One Cu atom moves into the empty site and leaves its own, so the defect is an antisite beside a vacancy of Cu. The distances that shorten by 0.4 Å or more, to under 3.6 Å, are 1 Cu–La from 5.60 to 2.97 Å, 2 Cu–Cu from 4.69 to 2.48 Å, 1 Cu–La from 5.88 to 3.48 Å and 1 Bi–Cu from 6.44 to 3.41 Å.", "It has no moment in this cell, where both spins share an odd number of electrons equally, though a lone vacancy would have at least one unpaired. The crystal's gap in r²SCAN+rVV10 is 0.45 eV, and the vacancy leaves 1.0 empty states in it, about 0.1 eV above the valence band (from −0.1 to 0.3 eV in this cell). Its filled levels lie in the valence band or near it, so any electrons that it frees lie that low, which doesn't rule out a deep donor.", "A learned potential (PET-OMat) gave DFT its first guess, and found no other low minimum by pushing the atoms around this vacancy. The potential also relaxed nearby atoms of other elements into the empty site. Only its lowest result was a further starting structure for DFT, with one Cu moved in from 2.8 Å away. That led to the lowest form. A form with the site still empty could persist behind a barrier, which wasn't calculated. Such a search can miss a still lower form. Also relaxed: the same site from its first guess, 0.93 eV higher (its largest move is Bi's 0.11 Å and its highest filled level lies about 0.3 eV above the valence band).", "The remaining notes are on the crystal's structure and ground state.", "In r²SCAN+rVV10, a gap as narrow as this crystal's is often half the real one, or less."]}, "run_times": {"this_property": ["The learned potential PET-OMat, relaxations of a supercell with a vacancy (59 atoms, 1 defect position): 27 s on 16 vCPUs (AMD EPYC).", "r²SCAN+rVV10 relaxation in a fixed cell, 2 runs (59 atoms, 9 k-points, 5 steps): 85 s and 2.8 min (spin-polarised) on 16 vCPUs (AMD EPYC).", "r²SCAN+rVV10 single point, 4 runs (59 atoms, spin-polarised): from 2.3 min (9 k-points) to 8.6 min (32 k-points) on 16 vCPUs (AMD EPYC), summing to 16 min.", "r²SCAN+rVV10 single point (20 atoms, 96 k-points): 46 s on 4 vCPUs (AMD EPYC).", "r²SCAN+rVV10 relaxation in a fixed cell, 2 runs (9 k-points): 2.6 min (60 atoms, 4 steps) and 3.7 min (59 atoms, 5 steps) on 16 vCPUs (Intel Xeon).", "r²SCAN+rVV10 single point, 5 runs (59 atoms): from 3.5 min (32 k-points) to 4.8 min (9 k-points, spin-polarised) on 16 vCPUs (Intel Xeon), summing to 21 min.", "r²SCAN+rVV10 single point (59 atoms, 9 k-points): 2.6 min on 4 vCPUs (Intel Xeon).", "Together these used 13 vCPU-hours.", "Its runs, timed or not, include those on the perfect crystal, but not any shared ones behind its element's energy.", "Besides those, the learned potential PET-OMat, relaxations with an atom of another element moved into the empty site: 6 min on 16 vCPUs (AMD EPYC), for 64 vacancies at once."]}}